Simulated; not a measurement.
{"material": "amorphous Hf₅₇Sc₄₃ oxide", "nominal_atomic_percent": {"Hf": 20.47, "O": 64.09, "Sc": 15.44}, "how_its_cells_were_made": "The learned potential PET-MAD-S 1.6 cooled 6 melts of about 103 atoms (starting temperature 3900 to 4500 K) at 86 to 300 K/ps, with its pressure corrected to DFT's, to 45% of their starting temperature, and then to 300 K in a few ps. VASP, in r²SCAN+rVV10 without spin, then relaxed each glass's atoms and volume at 0 K. Springs kept the hot anions from pairing. So fast a quench leaves more disorder than a real glass has, and the composition may really crystallise or unmix.", "cell": "Number 4 of 6. One cell's values scatter about the glass's.", "atoms_in_the_cell": {"Hf": 21, "O": 66, "Sc": 16}, "structure": {"method": "A learned potential's quench, last relaxed in r²SCAN+rVV10 by our DFT code.", "cubic_cell_side_angstrom": 10.665, "positions_angstrom": {"Hf": [[5.31, 4.59, 1.11], [9.26, 4.97, 0.49], [0.66, 0.42, 5.51], [6.41, 10.01, 9.49], [4.79, 2.56, 3.51], [4.6, 7.48, 7.39], [3.51, 7.38, 2.09], [2.22, 3.56, 0.76], [4.25, 4.36, 8.61], [6.01, 1.55, 6.75], [7.94, 0.64, 4.24], [9.01, 0.44, 7.92], [6.47, 8.89, 2.11], [0.84, 3.37, 8.59], [0.43, 5.53, 3.15], [9.84, 6.64, 7.62], [1.47, 6.52, 9.92], [7.3, 8.56, 5.81], [9.69, 8.96, 2.88], [4.24, 9.76, 5.01], [6.65, 6.7, 9.75]], "O": [[7.3, 8.5, 0.15], [2.43, 6.3, 3.69], [7.55, 0.19, 6.32], [3.34, 2.31, 1.97], [9.66, 0.18, 9.81], [5.47, 9.18, 6.65], [8.79, 6.46, 9.71], [5.93, 2.52, 1.73], [3.44, 5.2, 1.56], [8.81, 9.5, 4.7], [5.63, 4.55, 3.21], [4.71, 8.81, 1.13], [0.4, 6.04, 0.93], [8.07, 9.31, 8.44], [8.05, 7.69, 2.68], [7.11, 5.56, 0.91], [4.41, 3.26, 10.47], [4.85, 5.9, 10.13], [8.24, 3.22, 0.0], [2.02, 2.09, 9.74], [5.24, 8.38, 9.24], [2.39, 7.79, 0.48], [6.27, 1.76, 4.65], [4.19, 0.73, 6.29], [7.11, 1.23, 8.64], [4.72, 5.5, 6.86], [3.79, 3.77, 4.77], [3.71, 7.65, 5.55], [1.61, 1.76, 4.26], [6.3, 6.77, 5.09], [7.99, 4.77, 4.84], [0.47, 5.36, 8.44], [1.17, 3.85, 2.42], [4.56, 0.24, 9.35], [6.18, 9.51, 4.13], [7.17, 3.15, 6.69], [8.05, 10.37, 2.37], [5.37, 7.02, 2.73], [2.03, 10.21, 8.96], [2.85, 7.6, 8.5], [0.25, 4.21, 4.84], [6.33, 0.24, 0.61], [0.72, 7.34, 6.44], [6.47, 4.72, 8.75], [6.65, 7.09, 7.73], [4.12, 0.59, 3.61], [4.71, 2.55, 7.96], [0.16, 3.69, 10.52], [2.21, 9.73, 5.91], [10.45, 9.22, 1.03], [0.7, 1.34, 1.66], [0.6, 10.05, 3.75], [8.85, 4.85, 7.42], [2.48, 4.79, 9.77], [10.46, 10.1, 7.06], [0.13, 7.93, 9.03], [9.24, 5.0, 2.48], [8.63, 7.18, 6.16], [0.04, 7.41, 3.64], [1.43, 1.78, 6.91], [9.7, 2.45, 7.95], [2.5, 3.94, 7.44], [8.63, 2.11, 2.89], [2.83, 10.65, 0.78], [3.01, 8.94, 3.36], [9.62, 1.57, 5.14]], "Sc": [[4.52, 1.32, 0.51], [2.04, 3.33, 5.57], [9.29, 8.76, 10.17], [4.44, 5.81, 4.63], [9.12, 3.58, 5.81], [1.37, 8.85, 7.63], [1.69, 7.97, 4.73], [7.74, 1.66, 1.19], [0.91, 0.35, 10.62], [10.63, 2.41, 3.14], [3.12, 1.14, 8.05], [7.33, 5.84, 3.29], [3.48, 9.15, 10.11], [7.0, 5.41, 6.57], [2.31, 0.34, 2.7], [7.84, 3.31, 8.66]]}}, "density": {"method": "The volume that VASP's r²SCAN+rVV10 gave after the learned potential's quench.", "known_error": "It was 4% from the measured density (root mean square) in 45 oxide glasses and dense films.", "g_per_cm3": 7.56}, "thermal_conductivity": {"method": "Calculated by the harmonic theory of Allen and Feldman, in r²SCAN+rVV10 without spin, by our plane-wave PAW DFT code. That relaxed the cell's atoms again at its volume, to 0.003 eV/Å, and found its force constants by perturbation theory, at 500 eV and Γ. They were interpolated to 4×4×4 wavevectors, with the long-ranged forces of the Born charges. A mode's diffusivity sums its couplings to the others by the heat flux, and we gave that sum's delta function a Gaussian's standard deviation of 1.1 meV, which is four spacings of the lower half of the modes. The modes have Bose–Einstein statistics, and the structure is frozen at every temperature. Anharmonicity, the long free paths of sound waves, any electrons' heat and a film's interfaces are left out.", "known_error": "It usually reads low, and it failed its check on films. For about 55 bulk oxide glasses at room temperature, it gave a median 0.8 of the measured value, and 0.65 to 1.1 for eight in ten. About a quarter of those were measured as diffusivities, which we multiplied by our own heat capacities. For 19 oxide and nitride films the median was 0.8 too, but that range was 0.5 to 1.6, and it predicted the changes between one laboratory's films no better than assuming none. In–Zn and In–Ga–Zn oxides read 0.45 to 0.75, and no oxide of Hf or Zr could be checked. Other temperatures are nearly unchecked, and the cold values can be much lower still, as Si₃N₄'s was at 100 K.", "at_300_k_w_per_m_k": 0.937, "along_x_y_and_z_at_300_k_w_per_m_k": [0.969, 0.902, 0.94], "by_temperature_w_per_m_k": {"100 K": 0.421, "150 K": 0.615, "200 K": 0.761, "250 K": 0.864, "300 K": 0.937, "400 K": 1.03, "500 K": 1.07, "600 K": 1.1}}, "dielectric_response": {"method": "Perturbation theory in r²SCAN+rVV10 by our DFT code, on a shifted 2×2×2 mesh, with the ions' part from the harmonic modes at Γ. One soft mode can dominate that part in a cell.", "known_error": "These weren't themselves checked against measurements. In 356 oxide cells both constants were a median 2% above those of a method in VASP, whose static constant erred by about 25% against measured oxides. That one was 1.6 to 1.8 times too high for five of nine films with much La or Zr, and only 0.4 to 0.6 of the four highest measured constants, those of Nb₂O₅, SrTa₂O₆, LaLuO₃ and a bismuth borate.", "electronic_dielectric_constant": 4.52, "static_dielectric_constant": 22.5, "mean_born_charges_e": {"Hf": 5.01, "O": -2.52, "Sc": 3.83}}, "notes_on_the_results": {"remarks": ["2 of the 6 melts showed Bragg peaks at first, and ended amorphous only when cooled again, faster."]}, "run_times": ["r²SCAN+rVV10 relaxation, perturbation theory with a field and Allen–Feldman sums in our DFT code (103 atoms): 756 s on 16 vCPUs (AMD EPYC)."]}